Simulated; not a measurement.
{"formula": "Y4P2Te", "space_group": "R-3m", "property": "orbital make-up of the electronic states", "method": {"name": "r²SCAN+rVV10, with Löwdin's projections of the states", "program": "our DFT code", "known_error": "In our tests on 61 crystals, our DFT code and VASP agreed within 0.05 eV on a centre and 1 point on a share nine times in ten, but another choice of orbitals often changes a share by 10 to 60% of itself, and typically moves a centre by 0.1 eV, or by 0.3 for an early metal's d and 0.7 for a metal's p."}, "notes": ["Our DFT code projects the states on free atoms' orbitals, made orthogonal by Löwdin's method, and our own script averages over energy, so counts and shares are approximate.", "A shell's centre is the mean energy of the middle 80% of its filled states, over all its element's atoms, and its marks are the means around their 10% and 90% points. Its count includes its share of the bonds, so a formally empty shell has one too.", "Energies are from the Fermi level, and states are counted down to −17 eV. A shell may have gaps between its marks, so its centre is a mean and needn't be a level. Weight in a distant band can pull a mark far out, and the centre too.", "Densities of states are of both spins, and are converged to about 5%, except beside narrow peaks and in dips. Those at the Fermi level are averaged over about 0.1 eV, so beside a steep edge they take in its tail.", "The rest of the states lies in shells that aren't named, such as most elements' outer s, or in no orbital, as between the atoms. Most metals' empty p shells aren't projected on, so their neighbours' counts and shares take in part of that weight.", "The d shell of Y is wide enough to take in part of the neighbours' states, so its weight in the filled states and at the Fermi level can be too high.", "These states are calculated without spin–orbit coupling, which would split Te 5p.", "The remaining notes are on the crystal's structure and ground state.", "r²SCAN+rVV10 can give a metal moments that are too large, or that the real one lacks, and can choose the wrong order."], "structure": {"cell": {"a": 4.019, "c": 39.975}, "sites": [["Y", "6c", 0, 0, 0.1284], ["Y", "6c", 0, 0, 0.2818], ["P", "6c", 0, 0, 0.4226], ["Te", "3a", 0, 0, 0]], "relaxed_in": "r²SCAN+rVV10", "starting_structure": "a calculated one from the Alexandria database"}, "values": {"filled_shells": {"Y 4d": {"electrons_per_atom": 2.0, "centre_eV": null, "lower_mark_eV": null, "upper_mark_eV": -0.2}, "P 3p": {"electrons_per_atom": 3.9, "centre_eV": -3.18, "lower_mark_eV": -4.3, "upper_mark_eV": -2.3}, "Te 5s": {"electrons_per_atom": 1.6, "centre_eV": -12.23, "lower_mark_eV": -12.7, "upper_mark_eV": -11.4}, "Te 5p": {"electrons_per_atom": 4.6, "centre_eV": -3.83, "lower_mark_eV": -5.2, "upper_mark_eV": -2.3}}, "states_at_the_fermi_level_per_eV_per_atom": 0.41, "mean_states_per_eV_per_atom_in_ranges_from_the_fermi_level": {"−1.5 to 0 eV": 0.38, "−0.3 to 0 eV": 0.55, "0 to 0.3 eV": 0.37, "0 to 1.5 eV": 0.51}, "shares_at_the_fermi_level_percent": {"Y 4d": 88, "P 3p": 3, "Te 5p": 2, "the rest": 7}, "states_at_the_fermi_level_per_eV_per_atom_of_its_element": {"Y 4d": 0.64, "P 3p": 0.041, "Te 5s": 0.001, "Te 5p": 0.061}}, "ground_state": {"method": "r²SCAN+rVV10", "program": "our DFT code", "energy_above_hull_meV_per_atom": 62, "magnetic_order": "antiferromagnetic"}, "notes_on_the_results": {"notes": ["Part of Y 4d lies far down, among the s bands, which pull its lower mark down to −7.9 eV, and can pull its centre too, which comes out at −2.59 eV, so neither is given as a value.", "Within 1.5 eV of the Fermi level the density of states, per eV and atom and averaged over about 0.1 eV, is highest (0.87) at +0.75 eV. It stays above half of that from +0.58 to +0.97 eV. Within 1.5 eV of the Fermi level it is lowest (0.030) at −1.40 eV."]}, "run_times": {"this_property": ["Our DFT code, r²SCAN+rVV10 single point with density of states, 2 runs (14 atoms, 10×10×10 k-mesh, 19×19×19 k-mesh for the density of states, spin-polarised): 5.6 to 7.3 min each on 16 vCPUs (AMD EPYC)."]}}